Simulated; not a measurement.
{"formula": "Ba2Pd6AlP", "space_group": "R-3m", "property": "relaxed structure and formation energy", "method": {"name": "r²SCAN", "program": "dft", "known_error": "On alloys and other crystals with few anions or none in our tests, it missed measured formation enthalpies by 0.05 eV per atom and volumes by 1.5% on average. Its competing phases and elements may have used any of our builds. Put on one zero, their energies agreed within 0.13 meV per atom in nine of ten, but about one magnetic run in fifty ended in another state."}, "notes": ["A learned potential took the relaxation's first steps, and DFT finished it. No distortion of lower symmetry was looked for, except any that an order of spins or orbitals brings, so the crystal may be unstable against one.", "The hull is built from a list of measured and predicted phases of these elements, in the same method. Most of those were relaxed by a learned potential and then loosely by DFT, which in a few left the potential's cell as it was.", "In our tests the cohesive energies of 22 transition metals missed by 0.4 eV per atom on average, and a compound carries its elements' errors in proportion.", "Our list of phases has no other structure of this formula, so none was compared."], "caution": "Some of these results are doubtful; see the notes after them.", "values": {"formation_energy_eV_per_atom": -0.778, "energy_above_hull_meV_per_atom": 40, "cohesive_energy_eV_per_atom": 4.34, "band_gap_eV": 0.0, "states_at_fermi_level_per_eV_per_atom": 0.1, "unenhanced_sommerfeld_coefficient_mJ_per_K2_per_mol_of_atoms": 0.24, "density_g_per_cm3": 7.62, "volume_Å3_per_atom": 21.16, "magnetic_order": "none", "dimensions_of_bonding": 3, "is_polar": false, "nearest_neighbours_Å": {"Pd–P": 2.37, "Pd–Al": 2.52, "Ba–Pd": 3.33}, "neighbours": {"Ba": "12 Pd (3 at 3.33, 6 at 3.46 and 3 at 3.56 Å), 1 P at 3.72 Å, 3 Al at 3.86 Å and 3 Ba at 4.13 Å [3 more P at 4.28 Å]", "Pd": "1 P at 2.37 Å, 1 Al at 2.52 Å, 4 Pd (2 at 2.74 and 2 at 2.85 Å) and 4 Ba (1 at 3.33, 2 at 3.46 and 1 at 3.56 Å)", "Al": "6 Pd at 2.52 Å and 6 Ba at 3.86 Å [icosahedron]", "P": "6 Pd at 2.37 Å and 2 Ba at 3.72 Å [PPd₆Ba₂ cube]"}, "lowest_mixture_of_other_formulas": [{"formula": "Pd2Al", "space_group": "Pnma", "share_of_atoms": 0.3, "formation_energy_eV_per_atom": -0.828, "structure_is_from": "the Materials Project"}, {"formula": "BaPd2", "space_group": "Fd-3m", "share_of_atoms": 0.3, "formation_energy_eV_per_atom": -0.648, "structure_is_from": "the Materials Project"}, {"formula": "BaPd3P", "space_group": "I4_1md", "share_of_atoms": 0.25, "formation_energy_eV_per_atom": -0.837, "structure_is_from": "OQMD"}, {"formula": "BaPdP", "space_group": "P2_1/c", "share_of_atoms": 0.15, "formation_energy_eV_per_atom": -1.107, "structure_is_from": "the Materials Project"}], "energy_above_that_mixture_meV_per_atom": 40}, "structure": {"cell": {"a": 6.525, "c": 17.218}, "sites": [["Ba", "6c", 0, 0, 0.2841], ["Pd", "18h", 0.1398, 0.8602, 0.1138], ["Al", "3a", 0, 0, 0], ["P", "3b", 0, 0, 0.5]], "relaxed_in": "r²SCAN", "before_relaxation": {"source": "a calculated one from the Alexandria database", "space_group": "R-3m", "cell": {"a": 6.563, "c": 17.425}, "sites": [["Ba", "6c", 0, 0, 0.2835], ["Pd", "18h", 0.1407, 0.8593, 0.1131], ["Al", "3a", 0, 0, 0], ["P", "3b", 0, 0, 0.5]]}}, "notes_on_the_results": {"notes": ["The states at the Fermi level are averaged over about 0.1 eV. Its bands overlap so little that this average may be what gives it most of them, so they and the Sommerfeld coefficient are only rough.", "The formation energy is relative to bcc Ba, fcc Pd (ferromagnetic in r²SCAN, unlike the real metal; the moments lower that metal by about 10 meV per Pd atom), fcc Al and black P (measured enthalpies usually start from red P or else from white P, which lies higher).", "No lower state came from starting with parallel spins.", "It has no gap, as the valence and conduction bands overlap, by at least 0.04 eV.", "Its bands, in r²SCAN, touch or overlap only slightly, and that functional can close a real gap."]}, "run_times": {"relaxation_and_ground_state": ["The learned potential PET-MAD, first guess at the structure, which DFT may not use (10 atoms): 10 s on 4 vCPUs (AMD EPYC).", "r²SCAN single point, 5 runs (10 atoms): from 10 s (50 k-points, spin-polarised) to 21 s (432 k-points) on 4 vCPUs (AMD EPYC), summing to 78 s.", "r²SCAN relaxation (10 atoms, 6×6×6 k-mesh, 5 steps): 10 s on 16 vCPUs (AMD EPYC).", "r²SCAN single point with band energies, 2 runs (10 atoms, 6×6×6 k-mesh): 10 s (bands at 113 k-points) and 14 s (bands at 368 k-points) on 16 vCPUs (AMD EPYC).", "r²SCAN single point with band energies, 2 runs (10 atoms, 6×6×6 k-mesh): 14 s (bands at 15 k-points) and 15 s (bands at 9 k-points) on 4 vCPUs (AMD EPYC).", "Together these used 17 vCPU-minutes."]}}